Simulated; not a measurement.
{"material": "amorphous SiO₂/largely crystalline HfO₂ with an oxide layer of 50% Ba and 50% In, at 3.6×10¹⁴ cations/cm²", "family": "thinner and thicker dipole layers between amorphous silica and largely crystalline hafnia", "design": {"dopant": "Ba", "codopant": "In", "share": 50, "cations": 4}, "added_cations_1e14_per_cm2": {"Ba": 1.81, "In": 1.81}, "method": "Learned potentials made this structure. NEP89 quenched the two films, and PET-MAD relaxed them, and then, with every mass set to 25 u, melted the middle of the stack at 5000 K, held it at 3200 K for 4.5 ps, cooled it to 1400 K in 9 ps and then to 100 K, and relaxed it. r²SCAN at 500 eV (PAW, Γ point, dipole correction) then relaxed it for up to 12 steps, towards 0.12 eV/Å. Atoms tagged 0 stayed where the potentials put them, and those tagged 2 moved as one body. The undoped stacks' and crystalline oxides' values were calculated beforehand in the DFT code, with the same PAW files. A threshold shift is the vacuum step of a blank, which is the same stack with a layer of HfO₂, less this stack's. The blank's layer has as many cations as this one. What HSE06 adds to the blank is taken from a blank with eight. No cell was tested for whether bonds still join the silica to the hafnia.", "check_against_measurements": "At this dose the method failed its check. With La, Al and Y, mean shifts from the blank were 0.165 V off, where predicting no shift gives 0.166, though the three came out in the measured order. From the stack with no layer, which wasn't the check's zero, they were 0.05 V off. The measured values were interpolated or scaled from other doses, and the other elements and quantities are unchecked at this one. No measured shift was compared for Ba. No measured shift was compared for In.", "limits": "There is no silicon channel, gate metal or fixed charge, and the layer was put at the interface by hand. The potentials have no explicit long-range electrostatics. PET-MAD's energies favour large dipoles more than r²SCAN's do, so it probably exaggerates differences between layers. The slab's free faces can set its gap. The melt's height is fixed by an assumed volume for each oxide, which the added thickness mostly repeats.", "note": "This is one small glass. Its step scatters from glass to glass by 0.6 to 1.2 V, depending on the layer, so only the mean of many is a prediction. A state's shares are as the DFT code divides it among the atoms, and another division would give other shares.", "zero_of_the_shifts": "The blank only adds HfO₂ to HfO₂, which should shift nothing, yet its vacuum step lies 0.21 ± 0.05 V from that of the stack with no layer, for an unknown cause. So the zero of these shifts is unsure by about that much, and those from the blank were mostly more negative than the measured ones.", "threshold_shift_of_all_cells_V": {"mean": -0.468, "standard_error": 0.082, "cells": 128, "mean_from_the_stack_with_no_layer": -0.255}, "r2SCAN": {"vacuum_step_hafnia_less_silica_eV": -1.23, "slab_gap_eV": 3.842, "highest_filled_state_shares": {"O": 0.95, "Si": 0.03, "Hf": 0.0, "In": 0.01, "Ba": 0.0}, "lowest_empty_state_shares": {"O": 0.55, "Si": 0.05, "Hf": 0.09, "In": 0.3, "Ba": 0.01}, "threshold_shift_V": -0.43, "largest_force_left_eV_per_angstrom": 0.09, "dopants": {"Ba": {"effective_coordination_number": 5.76, "oxygen_bond_angstrom": 2.741, "share_of_its_oxygens_on_Si": 0.5, "share_of_its_oxygens_on_Hf": 0.75}, "In": {"effective_coordination_number": 4.76, "oxygen_bond_angstrom": 2.121, "share_of_its_oxygens_on_Si": 0.75, "share_of_its_oxygens_on_Hf": 0.25}}, "Si_O_Si_bridges": 42, "oxygens_on_one_Si": 12, "O_O_bonds": 0}, "structure_from_the_learned_potentials": {"cell_angstrom": [10.5, 10.5, 28.0], "elements": "O Si O O O O Si O O O Si O O O Si O O Si O Si O Si O O O Si O Si Si O Si Si O O O O Si O O O O O Si O O O O O Si Si Si Si O O O O O O O O Si O O Si Si Si O O Si O Si O O Hf O Hf Hf Hf Hf O Hf O Hf Hf O O Hf O Hf O Hf O Hf O O Hf O O O Hf O Hf O O O O O O O O O O Hf O O O O O O O O O O O Hf Hf Hf O Hf O O Hf O O O O Hf O Hf O Hf O O O O O In O O O In Ba Ba", "tags": "010100001001101001000101011101000010001111011110110101011011111010010011112211221221121212112222111112212221122121222111122212211112121112222121111111111", "positions_angstrom": [[2.121, 7.28, 5.357], [7.813, 9.613, 12.764], [10.264, 1.556, 8.092], [5.036, 5.401, 11.355], [2.691, 8.242, 7.847], [8.355, 8.876, 6.912], [4.831, 10.38, 6.241], [0.05, 10.174, 6.131], [5.674, 1.476, 11.935], [6.27, 8.581, 8.48], [0.687, 0.964, 6.868], [9.115, 8.652, 12.927], [1.238, 2.644, 10.242], [10.127, 7.461, 5.728], [3.686, 7.532, 14.47], [0.096, 8.623, 8.144], [5.405, 4.219, 6.507], [5.736, 4.72, 10.049], [1.073, 3.748, 7.697], [0.381, 2.865, 8.851], [3.674, 9.359, 5.662], [8.647, 3.856, 10.483], [3.021, 3.514, 5.834], [6.809, 9.202, 14.019], [0.8, 4.905, 5.373], [4.584, 6.918, 11.713], [2.313, 4.376, 16.94], [4.528, 2.07, 10.948], [0.868, 6.426, 5.941], [5.263, 3.188, 10.08], [1.425, 3.586, 6.122], [3.498, 0.993, 8.464], [4.831, 1.484, 5.767], [4.603, 10.494, 7.833], [7.205, 9.527, 11.23], [6.742, 6.724, 6.75], [9.913, 8.779, 6.682], [4.023, 2.496, 8.066], [3.707, 0.943, 10.078], [1.974, 4.94, 11.257], [7.962, 0.729, 13.023], [8.087, 5.898, 13.473], [6.857, 8.356, 6.994], [1.121, 7.155, 9.959], [3.033, 7.256, 11.525], [9.506, 3.645, 9.153], [7.323, 4.717, 10.125], [1.055, 6.288, 7.56], [1.624, 6.514, 11.346], [8.024, 4.39, 14.005], [1.317, 7.613, 8.45], [6.076, 8.77, 15.364], [0.813, 2.128, 5.719], [3.951, 2.144, 18.197], [2.126, 0.716, 7.611], [5.377, 7.91, 10.768], [3.363, 2.739, 11.86], [6.137, 9.443, 5.998], [8.115, 2.393, 11.008], [0.49, 6.864, 12.428], [6.775, 8.374, 10.078], [9.309, 3.43, 14.088], [9.536, 4.681, 11.5], [5.452, 5.758, 7.12], [7.224, 1.965, 12.276], [3.242, 7.932, 6.329], [4.287, 6.706, 6.514], [7.994, 7.348, 10.122], [4.372, 2.923, 6.522], [5.309, 5.519, 8.727], [1.844, 3.377, 11.6], [6.517, 7.465, 16.161], [9.316, 6.724, 16.872], [7.537, 5.88, 17.032], [2.424, 3.442, 20.622], [4.174, 4.856, 21.108], [3.755, 5.84, 17.397], [9.484, 3.022, 18.509], [4.173, 10.104, 21.121], [5.928, 5.968, 20.827], [6.061, 8.471, 18.575], [9.422, 3.438, 20.626], [0.673, 4.854, 21.108], [2.556, 8.808, 18.517], [7.622, 2.083, 18.962], [2.423, 0.716, 20.825], [7.528, 0.731, 17.559], [4.172, 8.73, 22.593], [0.574, 0.269, 16.942], [7.67, 3.481, 22.58], [4.328, 0.688, 16.859], [4.295, 7.487, 18.336], [9.424, 2.188, 22.21], [2.423, 8.69, 20.638], [4.17, 3.484, 22.578], [0.675, 10.102, 21.121], [9.292, 1.291, 17.082], [7.526, 9.859, 18.953], [1.276, 3.063, 13.074], [0.451, 5.74, 17.168], [0.129, 9.401, 15.599], [7.676, 4.854, 21.111], [0.673, 6.288, 22.638], [1.103, 1.766, 15.63], [4.174, 1.045, 22.638], [5.921, 3.444, 20.624], [5.921, 8.692, 20.638], [0.584, 4.605, 18.985], [7.758, 4.462, 18.612], [0.674, 1.044, 22.639], [0.676, 3.483, 22.578], [7.146, 6.953, 18.688], [2.424, 7.435, 22.217], [6.08, 1.995, 16.937], [7.679, 6.288, 22.641], [9.423, 0.711, 20.83], [5.926, 0.716, 20.827], [0.684, 5.67, 15.126], [3.701, 6.239, 15.429], [6.111, 9.881, 16.649], [0.822, 9.78, 18.805], [9.425, 5.966, 20.823], [9.422, 8.688, 20.636], [4.174, 6.289, 22.637], [5.892, 3.374, 18.474], [7.672, 10.102, 21.123], [5.924, 2.192, 22.208], [7.345, 4.525, 15.46], [2.302, 3.206, 18.589], [5.529, 4.853, 17.116], [2.277, 8.151, 14.072], [2.424, 2.193, 22.207], [9.968, 3.927, 16.774], [2.422, 5.968, 20.822], [1.918, 7.044, 17.684], [4.028, 1.417, 15.13], [0.502, 3.56, 14.928], [7.674, 1.043, 22.643], [9.425, 7.434, 22.217], [0.674, 8.73, 22.593], [5.926, 7.437, 22.219], [4.288, 9.943, 18.927], [7.669, 8.728, 22.594], [4.767, 7.083, 13.311], [2.59, 10.12, 16.899], [0.777, 1.966, 18.508], [0.212, 7.706, 14.382], [6.979, 3.336, 13.166], [4.049, 4.568, 19.05], [4.464, 8.816, 15.153], [8.956, 6.67, 11.778], [2.246, 0.34, 13.783], [4.848, 3.794, 14.638]]}, "structure_after_r2SCAN": {"cell_angstrom": [10.5, 10.5, 28.0], "elements": "O Si O O O O Si O O O Si O O O Si O O Si O Si O Si O O O Si O Si Si O Si Si O O O O Si O O O O O Si O O O O O Si Si Si Si O O O O O O O O Si O O Si Si Si O O Si O Si O O Hf O Hf Hf Hf Hf O Hf O Hf Hf O O Hf O Hf O Hf O Hf O O Hf O O O Hf O Hf O O O O O O O O O O Hf O O O O O O O O O O O Hf Hf Hf O Hf O O Hf O O O O Hf O Hf O Hf O O O O O In O O O In Ba Ba", "tags": "010100001001101001000101011101000010001111011110110101011011111010010011112211221221121212112222111112212221122121222111122212211112121112222121111111111", "positions_angstrom": [[2.121, 7.28, 5.357], [7.718, 9.648, 12.722], [10.264, 1.556, 8.092], [4.988, 5.441, 11.36], [2.691, 8.242, 7.847], [8.355, 8.876, 6.912], [4.831, 10.38, 6.241], [0.05, 10.174, 6.131], [5.615, 1.438, 11.897], [6.27, 8.581, 8.48], [0.687, 0.964, 6.868], [8.986, 8.651, 12.903], [1.199, 2.679, 10.268], [10.127, 7.461, 5.728], [3.46, 7.706, 14.338], [0.096, 8.623, 8.144], [5.405, 4.219, 6.507], [5.708, 4.741, 10.073], [1.073, 3.748, 7.697], [0.381, 2.865, 8.851], [3.674, 9.359, 5.662], [8.628, 3.852, 10.466], [3.021, 3.514, 5.834], [6.644, 9.29, 13.928], [0.8, 4.905, 5.373], [4.529, 6.967, 11.676], [1.945, 4.54, 16.794], [4.46, 2.084, 10.963], [0.868, 6.426, 5.941], [5.197, 3.22, 10.119], [1.425, 3.586, 6.122], [3.498, 0.993, 8.464], [4.831, 1.484, 5.767], [4.603, 10.494, 7.833], [7.183, 9.582, 11.168], [6.742, 6.724, 6.75], [9.913, 8.779, 6.682], [4.023, 2.496, 8.066], [3.655, 0.96, 10.076], [2.014, 4.997, 11.222], [7.922, 0.755, 12.997], [7.795, 5.894, 13.239], [6.857, 8.356, 6.994], [1.039, 7.157, 9.938], [2.99, 7.328, 11.408], [9.474, 3.615, 9.129], [7.298, 4.732, 10.157], [1.055, 6.288, 7.56], [1.583, 6.556, 11.317], [7.805, 4.455, 13.932], [1.317, 7.613, 8.45], [5.827, 8.936, 15.248], [0.813, 2.128, 5.719], [3.604, 2.324, 18.068], [2.126, 0.716, 7.611], [5.394, 7.928, 10.771], [3.284, 2.741, 11.88], [6.137, 9.443, 5.998], [8.064, 2.412, 11.015], [0.435, 6.874, 12.388], [6.776, 8.394, 10.059], [9.148, 3.581, 14.045], [9.564, 4.675, 11.443], [5.452, 5.758, 7.12], [7.143, 1.974, 12.26], [3.242, 7.932, 6.329], [4.287, 6.706, 6.514], [8.009, 7.39, 10.063], [4.372, 2.923, 6.522], [5.309, 5.519, 8.727], [1.794, 3.457, 11.608], [6.204, 7.622, 16.053], [8.955, 6.92, 16.824], [7.193, 6.043, 16.942], [2.07, 3.613, 20.504], [3.82, 5.027, 20.99], [3.404, 6.016, 17.27], [9.15, 3.185, 18.405], [3.82, 10.274, 21.004], [5.574, 6.139, 20.71], [5.723, 8.649, 18.464], [9.069, 3.609, 20.508], [0.32, 5.024, 20.99], [2.234, 8.985, 18.407], [7.28, 2.259, 18.851], [2.07, 0.887, 20.708], [7.209, 0.913, 17.454], [3.819, 8.9, 22.476], [0.269, 0.445, 16.852], [7.316, 3.652, 22.463], [4.02, 0.863, 16.737], [3.965, 7.686, 18.146], [9.071, 2.358, 22.092], [2.069, 8.861, 20.52], [3.816, 3.655, 22.461], [0.321, 10.273, 21.004], [8.976, 1.451, 16.987], [7.175, 10.041, 18.842], [1.208, 3.258, 13.095], [0.085, 5.947, 17.114], [-0.102, 9.611, 15.454], [7.322, 5.025, 20.994], [0.32, 6.459, 22.521], [0.849, 1.962, 15.612], [3.82, 1.216, 22.52], [5.567, 3.615, 20.506], [5.568, 8.862, 20.52], [0.249, 4.782, 18.884], [7.405, 4.633, 18.508], [0.321, 1.215, 22.522], [0.323, 3.653, 22.461], [6.77, 7.11, 18.596], [2.07, 7.606, 22.1], [5.75, 2.17, 16.832], [7.326, 6.459, 22.524], [9.07, 0.882, 20.713], [5.572, 0.887, 20.71], [0.37, 5.896, 15.086], [3.373, 6.435, 15.319], [5.827, 10.063, 16.505], [0.495, 9.954, 18.687], [9.071, 6.137, 20.706], [9.068, 8.858, 20.519], [3.82, 6.46, 22.52], [5.541, 3.542, 18.355], [7.319, 10.272, 21.006], [5.57, 2.363, 22.091], [7.095, 4.674, 15.362], [1.958, 3.381, 18.472], [5.186, 5.014, 16.986], [2.068, 8.339, 13.903], [2.071, 2.363, 22.09], [9.653, 4.114, 16.692], [2.069, 6.139, 20.705], [1.582, 7.206, 17.619], [3.72, 1.6, 15.024], [0.327, 3.768, 14.92], [7.32, 1.214, 22.526], [9.072, 7.605, 22.1], [0.32, 8.9, 22.476], [5.572, 7.608, 22.101], [3.956, 10.117, 18.821], [7.315, 8.899, 22.477], [4.601, 7.163, 13.277], [2.286, 10.279, 16.785], [0.439, 2.142, 18.436], [0.033, 7.872, 14.295], [6.814, 3.312, 13.156], [3.684, 4.757, 18.92], [4.228, 9.014, 14.972], [8.924, 6.642, 11.703], [1.906, 0.508, 13.707], [4.603, 3.956, 14.499]]}, "run_times": ["melt and quench of 2 cells with the learned potential PET-MAD, 64 runs (153 atoms): 2,117 to 4,718 s each on 4 vCPUs (AMD EPYC, Intel Xeon).", "r²SCAN relaxation, 128 runs (153 atoms): 93 to 873 s each on 16 vCPUs (AMD EPYC, Intel Xeon).", "HSE06 single point, 4 runs (153 atoms): 339 to 853 s each on 16 vCPUs (AMD EPYC, Intel Xeon)."]}